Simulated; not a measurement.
{"formula": "WCr3", "space_group": "Fm-3m", "property": "magnetic ground state among collinear orders", "method": {"name": "r²SCAN", "program": "dft", "known_error": "On metals of V to Ni other than oxides and halides in our tests, it told rightly whether a magnet has a net moment or is an antiferromagnet in 82 of 96, made strong magnets' net moments 14% too large on average, and gave moments to 13 of 22 that have no magnetic order. Its competing phases and elements may have used any of our builds. Put on one zero, their energies agreed within 0.13 meV per atom in nine of ten, but about one magnetic run in fifty ended in another state."}, "notes": ["The moments are spins alone, and a site's is that within a sphere whose radius is about 0.4 of its atom's shortest bond.", "A label such as Cr1 counts that element's sites, in the structure's order.", "The values with spin–orbit coupling rest on a further run, with no atom moved and the spins started along c. All the others leave it out.", "The polarisation is averaged over about 0.1 eV.", "Moments that are too large can reverse the polarisation's sign, as they do in iron.", "r²SCAN puts the magnetic metals Cr, Fe and Co too low in energy beside many of their compounds, so one that has been made can seem unstable, most of all where that element is among its competing phases.", "In our tests r²SCAN made most magnetic metals' net moments too large, a few by over half. A weak moment can be several times too large, and even a large one may not be real.", "The magnetic orders were compared without spin–orbit coupling, which is strong on W, and can change which is lowest.", "r²SCAN's large moments on Cr made several metals' volumes over 5% too large in our tests."], "caution": "Some of these results are doubtful; see the notes after them.", "structure": {"cell": {"a": 5.981}, "sites": [["W", "4a", 0, 0, 0], ["Cr", "4b", 0.5, 0.5, 0.5], ["Cr", "8c", 0.25, 0.25, 0.25]], "relaxed_in": "r²SCAN", "starting_structure": "a calculated one from the Alexandria database"}, "values": {"magnetic_order": "ferrimagnetic", "kind_of_order_is_decided_in_this_method": true, "net_moment_μB_per_formula_unit": 0.06, "magnetisation_T": 0.014, "site_moments_μB": {"W": -0.72, "Cr1": -2.53, "Cr2": 1.78}, "with_spin_orbit": {"sizes_of_spin_moments_μB": {"W": 0.72, "Cr": {"from": 1.77, "to": 2.53}}, "net_spin_moment_μB_per_formula_unit": 0.06}, "without_it_on_the_same_k_points": {"sizes_of_spin_moments_μB": {"W": 0.73, "Cr": {"from": 1.78, "to": 2.54}}, "net_spin_moment_μB_per_formula_unit": 0.05}, "list_of_orders": [{"order": "the ground state's order (spins opposed in all of the Cr1–Cr2 pairs at 2.59 Å and none of the Cr1–Cr1 pairs at 4.23 Å)", "energy_meV_per_magnetic_atom": -232}, {"order": "no moments", "energy_meV_per_magnetic_atom": 0}]}, "ground_state": {"method": "r²SCAN", "program": "dft", "energy_above_hull_meV_per_atom": 126}, "notes_on_the_results": {"notes": ["By their coarse meshes of k-points, the list's energies can be several meV off.", "Spins are opposed in all of the Cr1–Cr2 pairs at 2.59 Å and in none of the Cr2–Cr2 pairs at 2.99 Å.", "This is the lowest state found from 20 collinear starts. The list's distances and energies, per Cr, are from rougher runs with fewer k-points, on one structure close to the final one. With the two compared states relaxed and with the full k-points, this state lies 177 meV per Cr below the state without moments."]}}